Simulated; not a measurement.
{"formula": "NH4(HF)4F", "space_group": "I4_1/a", "property": "effective masses", "method": {"name": "r²SCAN+rVV10 without spin–orbit coupling or phonons, as the bare bands' conductivity masses, averaged over each edge's carriers at 300 K", "program": "The DFT code and BoltzTraP2 26.3.1"}, "notes": ["A carrier's mass is the harmonic mean over directions.", "The distance to the next band is the least at one k-point, among the states within 0.1 eV of the edge.", "Values are capped at 50 mₑ. A heavier mass is only rough, and the interpolation's noise can make it far too light.", "Coordinates of k are in the reciprocal axes of the conventional cell.", "The remaining notes are on the crystal's structure and ground state.", "In a crystal of molecules, the gap in r²SCAN+rVV10 was typically 35 to 45% narrower than by G₀W₀ in our tests."], "caution": "Some of these results are doubtful; see the notes after them.", "values": {"electron_mass_mₑ": 0.62, "electron_masses_by_direction_mₑ": {"in the ab plane": 0.62, "along c": 0.63}, "electron_density_of_states_mass_mₑ": 0.62, "effective_density_of_conduction_states_at_300_K_per_cm3": 1.2e+19, "conduction_bottom_at": "Γ", "distance_to_the_next_conduction_band_eV": 2.96, "hole_mass_mₑ": 34, "hole_masses_by_direction_mₑ": {"in the ab plane": 29, "along c": "over 50"}, "hole_density_of_states_mass_mₑ": 33, "effective_density_of_valence_states_at_300_K_per_cm3": 4.8e+21, "valence_top_at": "zone-boundary point k = (0, 0, 1)", "distance_to_the_next_valence_band_eV": 0.0}, "structure": {"origin_choice": 2, "cell": {"a": 6.221, "c": 13.113}, "sites": [["N", "4a", 0, 0.25, 0.125], ["H", "16f", 0.0973, 0.1566, 0.1697], ["H", "16f", 0.1265, 0.1097, 0.6912], ["F", "4b", 0, 0.25, 0.625], ["F", "16f", 0.2091, 0.0144, 0.735]], "relaxed_in": "r²SCAN+rVV10", "starting_structure": "a measured one from the Crystallography Open Database"}, "ground_state": {"method": "r²SCAN+rVV10", "program": "dft", "energy_above_hull_meV_per_atom": 3, "magnetic_order": "none"}, "notes_on_the_results": {"notes": ["The valence band comes within 0.02 eV of its top at Γ too.", "Holes, whose edge lies at the zone-boundary point k = (0, 0, 1): 28.9 mₑ in the ab plane and 56 along c, with a harmonic mean of 34.4. Their band comes within 0.02 eV of that edge at Γ, where the gap counts as direct. Their density-of-states mass, with all bands and valleys, is 33.0 mₑ. Two bands meet at the edge, to within 5 meV.", "A check of the slopes at some points suggests that the interpolation makes the holes about 10% too heavy.", "The remaining notes are on the crystal's structure and ground state.", "Its volume ends 9% smaller than in the measured structure from which it began. The calculation leaves out thermal and zero-point expansion."], "on_the_method": {"known_error": "We have no test on crystals of molecules or on bands as narrow as its holes', whose masses depend strongly on the functional, and whose real carriers often hop as small polarons."}}, "run_times": {"this_property": ["r²SCAN+rVV10 single point with band energies, 5 runs (28 atoms, 36 k-points): from 5 s (bands at 75 k-points) to 28 s (bands at 320 k-points) on 16 vCPUs, summing to 58 s.", "BoltzTraP2, band interpolation and Boltzmann transport (28 atoms, 16 bands, 267 irreducible k-points): 8 s on 4 vCPUs (AMD EPYC).", "Together these used 16 vCPU-minutes."]}}